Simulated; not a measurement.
{"formula": "Sc4IrGe8", "space_group": "Pmm2", "property": "optical response and colour of a metal", "method": {"name": "r²SCAN", "program": "dft", "known_error": "In our tests on 21 metals, its reflectance near 633 nm missed the measured one by 4 percentage points in the median, but by 19 to 28 in copper, TiN and AuAl₂, and in an earlier test by 38 in VN."}, "notes": ["The spectrum is that of independent particles, without local fields or spin–orbit coupling. The free electrons' damping isn't calculated, but taken as 0.1 eV. The transitions between bands are smeared by 0.1 eV, and their lifetimes, which would smooth peaks and dips, are left out.", "A reflectance is a flat surface's at normal incidence, and the colour is that of its mirror reflection in daylight. They and ε are means over polarisations. The film is free-standing and has that mean ε, and the sunlight is AM1.5G. The sphere is far smaller than the wavelength, and a value for a range is a mean over photon energy.", "The lowest plasmon is taken as the first energy at which ε₁ rises through zero with an ε₂ under 2, or under 5 if that zero is sharp. The strongest peak of energy loss can lie far higher. Over 8 eV ε₁ often grazes zero, so the plasmon can be many eV wide, and another zero could have counted. Its energy hasn't been tested against measurement."], "structure": {"cell": {"a": 3.86, "b": 3.941, "c": 15.659}, "sites": [["Sc", "1a", 0, 0, 0], ["Sc", "1b", 0, 0.5, 0.482], ["Sc", "1c", 0.5, 0, 0.2016], ["Sc", "1d", 0.5, 0.5, 0.6924], ["Ir", "1a", 0, 0, 0.7755], ["Ge", "1a", 0, 0, 0.3424], ["Ge", "1a", 0, 0, 0.624], ["Ge", "1b", 0, 0.5, 0.1588], ["Ge", "1b", 0, 0.5, 0.8685], ["Ge", "1c", 0.5, 0, 0.5203], ["Ge", "1c", 0.5, 0, 0.8711], ["Ge", "1d", 0.5, 0.5, 0.0522], ["Ge", "1d", 0.5, 0.5, 0.3393]], "relaxed_in": "r²SCAN", "starting_structure": "a guess, made by putting other elements into a known structure and scaling its cell"}, "values": {"unscreened_plasma_energy_of_free_electrons_eV": 3.7, "least_unscreened_plasma_energy_over_polarisations_eV": 2.01, "polarisation_of_plasmon_and_onset": "along a", "lowest_plasmon_eV": 16.78, "interband_onset_eV": null, "reflectance_percent": {"450 nm": 53, "550 nm": 53, "633 nm": 54, "650 nm": 54}, "permittivity_at_633_nm": {"ε1": 0.45, "ε2": 21}, "interband_ε2": {"0.5 eV": 98, "0.75 eV": 69, "1 eV": 41, "1.25 eV": 27, "1.5 eV": 22, "2 eV": 20, "3 eV": 17, "5 eV": 9.0}, "colour_CIELAB": {"L*": 78, "a*": 0, "b*": 0, "C*": 0}, "sunlight_absorbed_by_an_opaque_piece_percent": 39, "daylight_through_a_10_nm_film_percent": 22, "width_of_hyperbolic_range_eV": 0.0, "absorption_of_a_small_sphere_in_water_um2_per_um3": {"400 to 700 nm": 13, "700 to 1350 nm": 5.4}, "mean_interband_ε2_from_800_to_2500_nm": 48}, "ground_state": {"method": "r²SCAN", "program": "dft", "energy_above_hull_meV_per_atom": 109, "magnetic_order": "none"}, "notes_on_the_results": {"notes": ["The free electrons' plasma energy is 3.70 eV (4.6 along a, 3.9 along b and 2.0 along c). The plasmon is given for light polarised along a, where the crystal conducts best. That polarisation's ε₁ first rises through zero at 2.04 eV, but with an ε₂ of 20 that is too damped to count as a plasmon. The lowest zero that is sharp, or has little loss, is the plasmon at 16.78 eV.", "For light polarised along a, the ε₂ of the transitions between bands is already over 1 at 0.3 eV, the lowest energy that is looked at, so no onset is given. A clear window, in which it stays under 1 just above the plasmon, is looked for only where the plasmon lies under 5 eV.", "At 633 nm, by axis, ε is −0.89 + 20i along a, 2.0 + 22i along b and 0.26 + 20i along c.", "The absorption of a small sphere of it in water has no strong, clear peak between 0.5 and 5 eV, but rises to 60 μm² per μm³ by 5 eV. The sphere's plasmon needs ε₁ near −3.5 and a small ε₂.", "From 2.26 eV to 2.75 eV, ε₁ is negative for one polarisation and positive for another, and that is the widest of several such stretches. But to count as hyperbolic it has to be larger in size than ε₂ in both, and no such range is 0.05 eV wide. Within that stretch it comes nearest at 2.52 eV, where ε is −0.91 + 20i along a, −1.6 + 19i along b and 1.9 + 20i along c."]}, "run_times": {"this_property": ["r²SCAN single point with independent-particle optics (13 atoms, 256 k-points, 128-point k-mesh for the optics, 184 bands, k·p interpolation between the k-points): 4.5 min on 4 vCPUs (Intel Xeon)."]}}